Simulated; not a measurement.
{"formula": "LiPuBr4", "space_group": "P2/m", "property": "one free layer's structure and bands, and the energy to peel it off the crystal", "method": {"name": "r²SCAN+rVV10, with HSE06 for the gap that is marked so", "program": "dft", "known_error": "Layers with moments or a Hubbard U are all but untested against measurement, and in our tests of r²SCAN+rVV10 on others its exfoliation energies lay within the wide scatter of measurements for three crystals and 35% under the one measurement for a fourth, the gaps of 11 monolayers were on average a fifth narrower than tunnelling spectra give on a substrate (which itself narrows them), and the ionisation energies of three dichalcogenides were within 0.15 eV of the usual values on a substrate, so that with the narrow gaps their affinities came out 0.4 to 0.6 eV too large, while wide-gap BN's ionisation energy was 1.5 eV too small. Those tests were all without HSE06."}, "notes": ["The gap is called direct or indirect in the zone of the layer's magnetic cell.", "X lies along the layer's a, and Y along its b.", "The f electrons may fill other orbitals in each run in HSE06 or with spin–orbit coupling, which isn't checked, so those gaps are less sure.", "The layer's other figures leave out spin–orbit coupling.", "The free layer keeps the order of spins that it has within the crystal, and no other was tried.", "The shortest contact between the crystal's layers is Br–Br.", "The layer was relaxed with about 14 Å of vacuum between its images, keeping its symmetry, and wasn't tested for distortions or unstable vibrations. Its cell is converged to about 0.3% by its stress, with any steps made between relaxations in fixed cells.", "The space group and the ground state are the bulk crystal's, as are the sizes of the errors in the later notes, though their warnings about the method hold for the layer too.", "The remaining notes are on the crystal's structure and ground state.", "A partly filled 5f shell has several states in r²SCAN, and a calculation can end in one that is up to 0.1 eV per atom above the lowest, with another gap and another ranking of the magnetic orders.", "r²SCAN puts the filled 5f levels of plutonium too high and the empty ones too low, so the real gap may be much wider than r²SCAN's, as it was by 1.5 to 2 eV in our tests of three dioxides.", "With spin–orbit coupling a gap in r²SCAN+rVV10 is usually too narrow, so it needn't be nearer the real one than the gap without.", "r²SCAN+rVV10 can choose the wrong magnetic order, or give one to a crystal that really has none."], "caution": "Some of these results are doubtful; see the notes after them.", "structure": {"free_layer": {"layer_group_in_its_standard_setting": "p2/m11", "cell": {"a": 6.931, "b": 8.434, "gamma": 90.0}, "columns": ["element", "x", "y", "height_Å", "moment_within_its_sphere_μB"], "atoms": [["Li", 0.5, 0.25, 0.0, 0.0], ["Li", 0.5, 0.75, 0.0, 0.0], ["Pu", 0.0, 0.0, 0.0, -4.77], ["Pu", 0.0, 0.5, 0.0, 4.77], ["Br", 0.8308, 0.25, -1.614, 0.0], ["Br", 0.8308, 0.75, -1.614, 0.0], ["Br", 0.3436, 0.0, -1.493, 0.03], ["Br", 0.3436, 0.5, -1.493, -0.03], ["Br", 0.6564, 0.0, 1.493, 0.03], ["Br", 0.6564, 0.5, 1.493, -0.03], ["Br", 0.1692, 0.25, 1.614, 0.0], ["Br", 0.1692, 0.75, 1.614, 0.0]], "relaxed_in": "r²SCAN+rVV10"}, "bulk_crystal": {"cell": {"a": 6.244, "b": 4.226, "c": 6.906, "beta": 92.13}, "sites": [["Li", "1a", 0, 0, 0], ["Pu", "1f", 0, 0.5, 0.5], ["Br", "2m", 0.2568, 0, 0.6785], ["Br", "2n", 0.2403, 0.5, 0.1632]], "relaxed_in": "r²SCAN+rVV10", "starting_structure": "a calculated one from the Alexandria database"}}, "values": {"exfoliation_energy_meV_per_Å2": 11.2, "exfoliation_energy_meV_per_atom": 55, "layer_band_gap_eV": 1.06, "layer_gap_is_direct": true, "layer_valence_top_at": "Y", "layer_conduction_bottom_at": "Y", "layer_band_gap_hse06_eV": 3.43, "layer_band_gap_with_spin_orbit_eV": 0.9, "layer_ionisation_energy_eV": 6.11, "layer_electron_affinity_eV": 5.05, "layer_magnetic_order": "antiferromagnetic", "layer_thickness_between_outermost_nuclei_Å": 3.23, "layer_strain_when_freed_percent": {"least": -0.2, "greatest": 0.4}, "layer_spacing_in_the_crystal_Å": 6.24, "shortest_contact_between_layers_Å": 3.91}, "ground_state": {"method": "r²SCAN+rVV10", "program": "dft", "energy_above_hull_meV_per_atom": 51, "magnetic_order": "antiferromagnetic"}, "notes_on_the_results": {"notes": ["Where the edges lie is less sure than the gap, since other valleys may come close.", "In HSE06, by the DFT code, at the same positions and without spin–orbit coupling, the layer's gap is 3.43 eV. The crystal's gap in HSE06 is 3.38 eV.", "In the DFT code's r²SCAN+rVV10, the layer's gap is 0.90 eV with spin–orbit coupling and 1.06 eV without. The run with the coupling was started with the spins along the layer's normal.", "The cell given is the layer's magnetic one, with 2 times the area of its chemical cell.", "The layer keeps about the crystal's gap, which suggests that its f electrons fill the same orbitals. If they don't, the exfoliation energy may be far off.", "The remaining notes are on the crystal's structure and ground state.", "The ground state's moments on plutonium are the spins alone, without the orbital moments that spin–orbit coupling brings. The real moments on plutonium, and their order, may be quite different, or they may vanish."]}, "run_times": {"this_property": ["r²SCAN+rVV10 single point, 8 runs (12 atoms, 60 k-points, spin-polarised): 20 s to 4.8 min each on 16 vCPUs, summing to 13 min.", "r²SCAN+rVV10 single point, 2 runs (12 atoms, 12 k-points, spin-polarised, cell with vacuum): 3.7 to 3.9 min each on 4 vCPUs (Intel Xeon).", "r²SCAN+rVV10 relaxation in a fixed cell, 4 runs (12 atoms, 12 k-points, spin-polarised, cell with vacuum, 3 steps): 75 s to 2.1 min each on 16 vCPUs (Intel Xeon), summing to 7.2 min.", "r²SCAN+rVV10 single point with band energies, 5 runs (12 atoms, spin-polarised, cell with vacuum): from 68 s to 1.8 min (both of those: 12 k-points, bands at 46 k-points) on 16 vCPUs (Intel Xeon), summing to 6.7 min.", "HSE06 single point with band energies, 2 runs (12 atoms, 9 k-points, bands at 2 k-points, spin-polarised, cell with vacuum): 8.9 to 15 min each on 32 vCPUs (Intel Xeon).", "HSE06 single point with band energies, 2 runs (12 atoms, 3×3×3 k-mesh, bands at 2 k-points, spin-polarised): 2.2 to 26 min each on 16 vCPUs.", "PBEsol+U single point, 4 runs (12 atoms, spin-polarised): from 16 s (9 k-points) to 26 s (4 k-points, cell with vacuum) on 4 vCPUs (Intel Xeon), summing to 83 s.", "PBEsol+U search for the lowest filling of the orbitals, 2 runs (12 atoms, spin-polarised, light settings): 70 s (9 k-points) and 2.1 min (4 k-points, cell with vacuum) on 4 vCPUs (Intel Xeon).", "r²SCAN+rVV10+SOC single point with band energies, 2 runs (12 atoms, 8 k-points, cell with vacuum): 3.7 min (with a search for the band edges over many further k-points) and 5.0 min (bands at 10 k-points) on 16 vCPUs.", "Together these used 31 vCPU-hours."]}}